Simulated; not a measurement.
{"material": "YGa₀.₇₅In₀.₂₅O₃/Sr₀.₅Pb₀.₅TiO₃ on Sr₀.₅Pb₀.₅TiO₃(001)", "family": "junctions of perovskite oxides", "design": {"substrate": "Sr0.5Pb0.5TiO3", "face": "001", "first": "YGa0.75In0.25O3", "second": "Sr0.5Pb0.5TiO3"}, "junction": "YGa₀.₇₅In₀.₂₅O₃/Sr₀.₅Pb₀.₅TiO₃ on Sr₀.₅Pb₀.₅TiO₃(001)", "structure": "perovskite", "substrate": "Sr₀.₅Pb₀.₅TiO₃", "face": "(001)", "method": {"program": "dft", "version": "0.2.0 for most permittivities and relaxations of superlattices", "settings": "PAW at 520 eV. Each layer is relaxed in r²SCAN as a strained bulk crystal. Its band edges are those of a dielectric-dependent hybrid, which is PBE0 with its share of exact exchange set once to the inverse of the layer's electronic permittivity in r²SCAN. r²SCAN adds the shifts from a finer k-mesh and from spin–orbit coupling. The potentials at the atoms of an r²SCAN superlattice line up the two layers, whose middles are held while the interfaces relax, and the barriers are the mean of its two interfaces'."}, "check_against_measurements": {"summary": "The barrier for holes was compared with five measured junctions (Schafranek et al., 2011; Treske et al., 2015; Baniecki et al., 2017; Kim et al., 2019; Hoffmann et al., 2026), which are too few for a verdict. Two of the five are photoemission values that their authors think 0.3 and 0.4 eV too small, and two more junctions were left out since laboratories disagree. Its mean error was 0.58 eV in a value, more than the measured values' mean size of 0.34 eV, and 0.43 eV in a change between two junctions, which beats predicting no change (0.73 eV) only through one of the five. Two barriers calculated as 1.1 eV were measured as 0.16 and 0.30 eV, and one calculated as −0.54 eV as 0.15 eV. HSE06, which hadn't been chosen beforehand, did better on the same five, with 0.37 eV in a value and 0.16 eV in a change. The barrier for electrons did worse than predicting no change, with a mean error of 1.2 eV on six junctions, whose values were derived from valence offsets and gaps, or from tunnelling fits that their authors call underestimates (Kim et al., 2017 and 2019; Cho et al., 2021). Alloys and the gaps are unchecked.", "properties": {"barrier for holes": {"bar": "missed, with too few cases, an error in a change of 0.43 eV, against a bar of 0.35 and 0.73 for predicting no change, and an error in a value of 0.58 eV, against a bar of 0.17", "least_change_taken_as_resolved": "0.75 eV"}}, "failed": {"barrier for electrons": "an error in a change of 0.83 eV, against a bar of 0.13 and 0.27 for predicting no change"}}, "warnings": "An alloy is one small ordered cell, the interfaces are undoped, and the atoms don't vibrate. Whether a layer could be grown, or would relax its strain, separate or take another structure, is untested. Each bulk layer keeps a centre of inversion, so a ferroelectric is calculated unpolarised. The superlattice's free planes can polarise. In five junctions with a titanate, barring their moves in the plane changed the r²SCAN line-up by up to 0.05 eV. Relaxed in the DFT code's r²SCAN, eleven alloys' lattice constants lay from 0.1% below to 0.8% above the interpolated ones, so an alloy's strains can be out by that much. Two B cations in equal amounts are in rock-salt order, whose gap may be far from a random alloy's. The layers share an AO plane at one interface and a BO₂ plane at the other, and the barriers are the mean of the two. Those planes leave no charge even where the cations' valences differ, so any electron gas is left out.", "definitions": "The barrier for electrons is the second layer's conduction edge less the first's, and that for holes is the first's valence edge less the second's. Of the four methods, the last is the result, and the only one that the check against measurements speaks of. The substrate only sets the lattice in the plane. Strain is positive under tension, against a lattice that in an alloy is interpolated linearly between calculated ones.", "barriers_from_the_first_layer_into_the_second_eV": {"r²SCAN": {"electrons": -1.825, "holes": -0.538}, "HSE06": {"electrons": -1.631, "holes": -0.865}, "dielectric-dependent hybrid": {"electrons": -1.894, "holes": -1.223}, "that hybrid with spin–orbit coupling": {"electrons": -1.92, "holes": -1.233}}, "calculated_alignment": "straddling (type I)", "layers": [{"material": "YGa₀.₇₅In₀.₂₅O₃", "is_an_ordered_model_of_an_alloy": true, "strains_along_the_cell_vectors_in_the_plane_percent": [1.72, 1.72], "principal_strains_in_the_plane_percent": [1.72, 1.72], "strain_along_the_growth_percent": -1.53, "mean_bonds_A": {"In–O": 2.141, "Ga–O": 2.012}, "mean_B_O_B_angles_degrees": {"in the plane": 144.7, "across the plane": 140.1}, "electronic_permittivity_r2scan": 4.24, "share_of_exact_exchange": 0.236, "orbitals_of_the_edges_r2scan": {"valence": {"O 2p": 0.958, "In 4d": 0.015, "Ga 3d": 0.012, "Y 4d": 0.01}, "conduction": {"O 2s": 0.282, "O 2p": 0.136, "In 5s": 0.124, "Ga 4s": 0.253, "Y 4s": 0.011, "Y 5s": 0.187, "Y 4d": 0.008}}, "gap_eV": {"r²SCAN": 4.179, "HSE06": 5.12, "dielectric-dependent hybrid": 5.712, "that hybrid with spin–orbit coupling": 5.713}, "structure_before_relaxing_A": {"symbols": ["O", "O", "O", "O", "O", "O", "O", "O", "O", "O", "O", "O", "In", "Ga", "Ga", "Ga", "Y", "Y", "Y", "Y"], "cell": [[5.544, 0.0, 0.0], [0.0, 5.544, 0.0], [0.0, 0.0, 7.628327]], "positions": [[1.2474, 1.5246, -0.19072], [4.0194, 1.2474, 0.19072], [1.5246, 4.2966, -0.19072], [4.2966, 4.0194, 0.19072], [0.277183, 0.0, 1.907082], [2.494817, 2.772, 1.907082], [1.2474, 1.5246, 4.004883], [4.0194, 1.2474, 3.623444], [1.5246, 4.2966, 4.004883], [4.2966, 4.0194, 3.623444], [-0.277183, 0.0, 5.721246], [3.049183, 2.772, 5.721246], [0.0, 0.0, 0.0], [2.772, 2.772, 0.0], [0.0, 0.0, 3.814164], [2.772, 2.772, 3.814164], [2.772, 0.0, 1.907082], [0.0, 2.772, 1.907082], [2.772, 0.0, 5.721246], [0.0, 2.772, 5.721246]]}, "structure_after_relaxing_A": {"symbols": ["O", "O", "O", "O", "O", "O", "O", "O", "O", "O", "O", "O", "In", "Ga", "Ga", "Ga", "Y", "Y", "Y", "Y"], "cell": [[5.544, 0.0, 0.0], [0.0, 5.544, 0.0], [-0.008025, 0.084926, 7.588885]], "positions": [[1.117425, 1.8556, 7.138842], [3.744107, 1.105362, 0.436573], [1.791868, 4.523565, 7.152312], [4.41855, 3.773327, 0.450043], [0.645118, 0.278167, 2.001101], [2.133074, 3.028384, 1.930117], [1.10036, 1.71629, 4.240013], [3.868866, 1.146761, 3.359462], [1.667109, 4.482165, 4.229423], [4.435615, 3.912636, 3.348872], [4.890857, -0.193241, 5.587784], [3.402901, 2.600543, 5.658768], [-0.0, -0.0, -0.0], [2.772, 2.772, -0.0], [-0.004012, 0.042463, 3.794442], [2.767988, 2.814463, 3.794442], [2.837391, -0.330478, 1.935368], [-0.074221, 2.474814, 1.953188], [2.698584, 0.415404, 5.653517], [0.066196, 3.154112, 5.635697]]}}, {"material": "Sr₀.₅Pb₀.₅TiO₃", "is_an_ordered_model_of_an_alloy": true, "strains_along_the_cell_vectors_in_the_plane_percent": [0.0, 0.0], "principal_strains_in_the_plane_percent": [0.0, 0.0], "strain_along_the_growth_percent": 0.0, "mean_bonds_A": {"Ti–O": 1.962}, "mean_B_O_B_angles_degrees": {"in the plane": 175.0, "across the plane": 173.2}, "electronic_permittivity_r2scan": 6.53, "share_of_exact_exchange": 0.153, "orbitals_of_the_edges_r2scan": {"valence": {"O 2p": 0.737, "Pb 6s": 0.262}, "conduction": {"Ti 3d": 0.999}}, "gap_eV": {"r²SCAN": 1.815, "HSE06": 2.624, "dielectric-dependent hybrid": 2.596, "that hybrid with spin–orbit coupling": 2.56}, "structure_before_relaxing_A": {"symbols": ["O", "O", "O", "O", "O", "O", "O", "O", "O", "O", "O", "O", "Ti", "Ti", "Ti", "Ti", "Sr", "Pb", "Sr", "Pb"], "cell": [[5.544, 0.0, 0.0], [0.0, 5.544, 0.0], [0.0, 0.0, 7.84]], "positions": [[1.2474, 1.5246, -0.19601], [4.0194, 1.2474, 0.19601], [1.5246, 4.2966, -0.19601], [4.2966, 4.0194, 0.19601], [0.277186, 0.0, 1.96], [2.494814, 2.772, 1.96], [1.2474, 1.5246, 4.11601], [4.0194, 1.2474, 3.72399], [1.5246, 4.2966, 4.11601], [4.2966, 4.0194, 3.72399], [-0.277186, 0.0, 5.88], [3.049186, 2.772, 5.88], [0.0, 0.0, 0.0], [2.772, 2.772, 0.0], [0.0, 0.0, 3.92], [2.772, 2.772, 3.92], [2.772, 0.0, 1.96], [0.0, 2.772, 1.96], [2.772, 0.0, 5.88], [0.0, 2.772, 5.88]]}, "structure_after_relaxing_A": {"symbols": ["O", "O", "O", "O", "O", "O", "O", "O", "O", "O", "O", "O", "Ti", "Ti", "Ti", "Ti", "Sr", "Pb", "Sr", "Pb"], "cell": [[5.544, 0.0, 0.0], [0.0, 5.544, 0.0], [0.0, 0.0, 7.840378]], "positions": [[1.400156, 1.372017, 7.755066], [4.14113, 1.369316, 0.080047], [1.40287, 4.174684, 7.760331], [4.143844, 4.171983, 0.085312], [0.116346, 0.003936, 1.960094], [2.656643, 2.768425, 1.960094], [1.400156, 1.372017, 4.005501], [4.14113, 1.369316, 3.840142], [1.40287, 4.174684, 4.000236], [4.143844, 4.171983, 3.834877], [5.427654, -0.003936, 5.880283], [2.887357, 2.775575, 5.880283], [-0.0, -0.0, -0.0], [2.772, 2.772, -0.0], [-0.0, -0.0, 3.920189], [2.772, 2.772, 3.920189], [2.771118, -7.6e-05, 1.960094], [-0.005456, 2.771498, 1.960094], [2.772882, 7.6e-05, 5.880283], [0.005456, 2.772502, 5.880283]]}}], "superlattice": {"thicknesses_A": {"Sr₀.₅Pb₀.₅TiO₃": 21.6, "YGa₀.₇₅In₀.₂₅O₃": 24.7}, "atoms_held": [1, 3, 6, 8, 11, 14, 17, 20, 23, 26, 29, 31, 34, 36, 39, 42, 45, 48, 51, 53, 56, 59, 63, 66, 70, 73, 76, 79, 82, 85, 89, 92, 95, 98, 102, 105, 108, 111, 115, 118], "structure_before_relaxing_A": {"symbols": ["O", "O", "O", "O", "O", "O", "O", "O", "O", "O", "O", "O", "O", "O", "O", "O", "O", "O", "O", "O", "O", "O", "O", "O", "O", "O", "O", "O", "O", "O", "O", "O", "O", "Ti", "Ti", "Ti", "Ti", "Ti", "Ti", "Ti", "Ti", "Ti", "Ti", "Ti", "Sr", "Sr", "Sr", "Pb", "Pb", "Pb", "Sr", "Sr", "Pb", "Pb", "Pb", "O", "O", "O", "O", "O", "O", "O", "O", "O", "O", "O", "O", "O", "O", "O", "O", "O", "O", "O", "O", "O", "O", "O", "O", "O", "O", "O", "O", "O", "O", "O", "O", "O", "O", "O", "O", "O", "O", "O", "In", "In", "In", "Ga", "Ga", "Ga", "Ga", "Ga", "Ga", "Ga", "Ga", "Ga", "Ga", "Y", "Y", "Y", "Y", "Y", "Y", "Y", "Y", "Y", "Y", "Y", "Y", "Y"], "cell": [[5.544, 0.0, 0.0], [0.0, 5.544, 0.0], [-0.026081, 0.27601, 46.224916]], "positions": [[1.374075, 1.648026, 46.139604], [1.400156, 1.372017, 7.755066], [1.400156, 1.372017, 15.595444], [4.14113, 1.369316, 7.920425], [4.14113, 1.369316, 15.760803], [1.376789, 4.450694, 46.144869], [1.40287, 4.174684, 7.760331], [1.40287, 4.174684, 15.600709], [4.143844, 4.171983, 7.92569], [4.143844, 4.171983, 15.766068], [0.116346, 5.547936, 1.960094], [0.116346, 5.547936, 9.800472], [0.116346, 5.547936, 17.64085], [2.656643, 2.768425, 1.960094], [2.656643, 2.768425, 9.800472], [2.656643, 2.768425, 17.64085], [1.400156, 1.372017, 4.005501], [1.400156, 1.372017, 11.845879], [1.400156, 1.372017, 19.686257], [4.14113, 1.369316, 3.840142], [4.14113, 1.369316, 11.68052], [4.14113, 1.369316, 19.520898], [1.40287, 4.174684, 4.000236], [1.40287, 4.174684, 11.840614], [1.40287, 4.174684, 19.680992], [4.143844, 4.171983, 3.834877], [4.143844, 4.171983, 11.675255], [4.143844, 4.171983, 19.515633], [5.427654, 5.540064, 5.880283], [5.427654, 5.540064, 13.720661], [2.887357, 2.775575, 5.880283], [2.887357, 2.775575, 13.720661], [2.887357, 2.775575, 21.561039], [-0.0, -0.0, 0.0], [-0.0, 5.544, 7.840378], [-0.0, 5.544, 15.680756], [2.772, 2.772, 7.840378], [2.772, 2.772, 15.680756], [-0.0, 5.544, 3.920189], [-0.0, 5.544, 11.760567], [-0.0, 5.544, 19.600945], [2.772, 2.772, 3.920189], [2.772, 2.772, 11.760567], [2.772, 2.772, 19.600945], [2.771118, 5.543924, 1.960094], [2.771118, 5.543924, 9.800472], [2.771118, 5.543924, 17.64085], [5.538544, 2.771498, 1.960094], [-0.005456, 2.771498, 9.800472], [-0.005456, 2.771498, 17.64085], [2.772882, 5.544076, 5.880283], [2.772882, 5.544076, 13.720661], [0.005456, 2.772502, 5.880283], [0.005456, 2.772502, 13.720661], [0.005456, 2.772502, 21.561039], [1.123444, 1.791905, 23.008218], [1.115419, 1.876831, 30.597103], [1.107394, 1.961757, 38.185988], [3.742101, 1.126593, 23.894834], [3.734076, 1.211519, 31.483719], [3.726051, 1.296445, 39.072604], [3.744107, 1.105362, 0.436573], [1.797887, 4.45987, 23.021688], [1.789862, 4.544796, 30.610573], [1.781837, 4.629722, 38.199458], [4.416544, 3.794558, 23.908304], [4.408519, 3.879484, 31.497189], [4.400494, 3.96441, 39.086074], [4.41855, 3.773327, 0.450043], [0.643112, 0.299398, 25.459362], [0.635087, 0.384324, 33.048247], [0.627062, 0.46925, 40.637132], [2.131068, 3.049615, 25.388378], [2.123043, 3.134541, 32.977263], [2.115018, 3.219467, 40.566148], [1.098354, 1.737521, 27.698274], [1.090329, 1.822447, 35.287159], [1.082304, 1.907373, 42.876044], [3.86686, 1.167992, 26.817723], [3.858835, 1.252918, 34.406608], [3.85081, 1.337844, 41.995493], [1.665103, 4.503396, 27.687684], [1.657078, 4.588322, 35.276569], [1.649053, 4.673248, 42.865454], [4.433609, 3.933867, 26.807133], [4.425584, 4.018793, 34.396018], [4.417559, 4.103719, 41.984903], [4.896876, 5.287064, 21.45716], [4.888851, 5.37199, 29.046045], [4.880826, 5.456916, 36.63493], [4.872801, 5.541842, 44.223815], [3.400895, 2.621774, 29.117029], [3.39287, 2.7067, 36.705914], [3.384845, 2.791626, 44.294799], [-0.002006, 5.565231, 23.458261], [-0.010031, 5.650157, 31.047146], [-0.018056, 5.735083, 38.636031], [2.769994, 2.793231, 23.458261], [2.761969, 2.878157, 31.047146], [2.753944, 2.963083, 38.636031], [2.772, 2.772, 0.0], [-0.006018, 5.607694, 27.252703], [-0.014043, 5.69262, 34.841588], [-0.022068, 5.777546, 42.430473], [2.765982, 2.835694, 27.252703], [2.757957, 2.92062, 34.841588], [2.749932, 3.005546, 42.430473], [2.835385, 5.234753, 25.393629], [2.82736, 5.319679, 32.982514], [2.819335, 5.404605, 40.571399], [5.467773, 2.496045, 25.411449], [5.459748, 2.580971, 33.000334], [5.451723, 2.665897, 40.589219], [2.704603, 0.351709, 21.522893], [2.696578, 0.436635, 29.111778], [2.688553, 0.521561, 36.700663], [2.680528, 0.606487, 44.289548], [0.06419, 3.175343, 29.093958], [0.056165, 3.260269, 36.682843], [0.04814, 3.345195, 44.271728]]}, "structure_after_relaxing_A": {"symbols": ["O", "O", "O", "O", "O", "O", "O", "O", "O", "O", "O", "O", "O", "O", "O", "O", "O", "O", "O", "O", "O", "O", "O", "O", "O", "O", "O", "O", "O", "O", "O", "O", "O", "Ti", "Ti", "Ti", "Ti", "Ti", "Ti", "Ti", "Ti", "Ti", "Ti", "Ti", "Sr", "Sr", "Sr", "Pb", "Pb", "Pb", "Sr", "Sr", "Pb", "Pb", "Pb", "O", "O", "O", "O", "O", "O", "O", "O", "O", "O", "O", "O", "O", "O", "O", "O", "O", "O", "O", "O", "O", "O", "O", "O", "O", "O", "O", "O", "O", "O", "O", "O", "O", "O", "O", "O", "O", "O", "O", "In", "In", "In", "Ga", "Ga", "Ga", "Ga", "Ga", "Ga", "Ga", "Ga", "Ga", "Ga", "Y", "Y", "Y", "Y", "Y", "Y", "Y", "Y", "Y", "Y", "Y", "Y", "Y"], "cell": [[5.544, 0.0, 0.0], [0.0, 5.544, 0.0], [-0.026081, 0.27601, 46.224916]], "positions": [[1.128204, 1.808936, 45.818326], [1.400156, 1.372017, 7.755066], [1.439077, 1.313688, 15.569553], [4.14113, 1.369316, 7.920425], [4.166364, 1.363778, 15.786979], [1.575407, 4.629787, 45.817454], [1.40287, 4.174684, 7.760331], [1.372511, 4.119978, 15.542471], [4.143844, 4.171983, 7.92569], [4.124912, 4.170181, 15.787725], [0.199843, 5.479498, 1.910748], [0.116346, 5.547936, 9.800472], [0.222149, 5.47565, 17.630068], [2.583628, 2.780572, 1.921195], [2.656643, 2.768425, 9.800472], [2.56019, 2.809696, 17.637665], [1.422919, 1.301339, 4.012613], [1.400156, 1.372017, 11.845879], [1.328733, 1.454687, 19.833687], [4.137993, 1.302469, 3.807569], [4.14113, 1.369316, 11.68052], [4.050246, 1.273268, 19.337635], [1.403395, 4.122998, 4.02304], [1.40287, 4.174684, 11.840614], [1.646744, 4.385626, 19.903789], [4.158922, 4.114933, 3.787312], [4.143844, 4.171983, 11.675255], [4.294443, 4.059378, 19.341786], [5.411461, 5.482003, 5.868018], [5.427654, 5.540064, 13.720661], [2.916199, 2.763229, 5.872169], [2.887357, 2.775575, 13.720661], [3.160428, 2.606337, 21.470208], [-0.096579, 0.076101, -0.00585], [0.0, 5.544, 7.840378], [1e-05, 5.623628, 15.671861], [2.772, 2.772, 7.840378], [2.744237, 2.837152, 15.689629], [-0.00851, 5.617364, 3.92131], [-0.0, 5.544, 11.760567], [-0.07082, 5.692331, 19.574976], [2.741393, 2.813408, 3.86657], [2.772, 2.772, 11.760567], [2.815629, 2.944511, 19.624036], [2.735192, 5.519907, 1.995716], [2.771118, 5.543924, 9.800472], [2.744788, 5.603586, 17.597258], [5.519304, 2.86635, 1.967719], [-0.005456, 2.771498, 9.800472], [-0.03073, 2.90305, 17.566725], [2.764369, 5.568395, 5.884593], [2.772882, 5.544076, 13.720661], [-0.032829, 2.859541, 5.876769], [0.005456, 2.772502, 13.720661], [0.069961, 2.913059, 21.536551], [1.279664, 1.652209, 23.084123], [1.115419, 1.876831, 30.597103], [1.111394, 1.963777, 38.183493], [3.856969, 1.167167, 23.900271], [3.734076, 1.211519, 31.483719], [3.729726, 1.316509, 39.101512], [3.906746, 1.08456, 0.136072], [1.916409, 4.498696, 23.09382], [1.789862, 4.544796, 30.610573], [1.776634, 4.634121, 38.203616], [4.409764, 3.809864, 23.97871], [4.408519, 3.879484, 31.497189], [4.384878, 3.986057, 39.123512], [4.447524, 3.887802, 0.128235], [0.655589, 0.267401, 25.488369], [0.635087, 0.384324, 33.048247], [0.621868, 0.487252, 40.652883], [2.13067, 3.043424, 25.414627], [2.123043, 3.134541, 32.977263], [2.101617, 3.232227, 40.583529], [1.096112, 1.730431, 27.706305], [1.090329, 1.822447, 35.287159], [1.058892, 1.928406, 42.900626], [3.870656, 1.16015, 26.825835], [3.858835, 1.252918, 34.406608], [3.834579, 1.340049, 42.038695], [1.664927, 4.490414, 27.7135], [1.657078, 4.588322, 35.276569], [1.638359, 4.692198, 42.883723], [4.436107, 3.917323, 26.832485], [4.425584, 4.018793, 34.396018], [4.415239, 4.121932, 42.048613], [4.984059, 5.56594, 21.434503], [4.886, 5.367421, 29.054334], [4.880826, 5.456916, 36.63493], [4.961743, 5.617947, 44.291204], [3.40032, 2.615768, 29.127026], [3.39287, 2.7067, 36.705914], [3.301811, 2.828289, 44.286185], [0.049919, 5.484929, 23.477533], [-0.010031, 5.650157, 31.047146], [-0.020148, 5.745618, 38.646823], [2.780488, 2.788001, 23.531431], [2.761969, 2.878157, 31.047146], [2.747777, 2.971488, 38.645874], [2.803795, 2.837608, -0.045591], [0.00277, 5.582371, 27.268157], [-0.014043, 5.69262, 34.841588], [-0.009746, 5.796099, 42.457845], [2.763797, 2.840721, 27.271646], [2.757957, 2.92062, 34.841588], [2.706437, 3.007801, 42.442968], [2.859627, 5.244216, 25.381825], [2.82736, 5.319679, 32.982514], [2.818613, 5.41716, 40.596394], [5.461478, 2.452499, 25.451134], [5.459748, 2.580971, 33.000334], [5.428968, 2.680646, 40.631201], [2.723055, 0.361044, 21.538378], [2.697562, 0.433623, 29.116324], [2.688553, 0.521561, 36.700663], [2.674853, 0.586297, 44.328819], [0.06131, 3.169314, 29.102166], [0.056165, 3.260269, 36.682843], [0.023916, 3.369607, 44.341222]]}}, "run_times": ["r²SCAN relaxation of a strained layer in the DFT code, 4 runs (20 atoms): 39 to 101 s each on 16 vCPUs (AMD EPYC, Intel Xeon).", "r²SCAN bands and permittivity of a strained layer in the DFT code, 2 runs (20 atoms): 65 to 122 s each on 16 vCPUs (AMD EPYC, Intel Xeon).", "r²SCAN, HSE06, dielectric-dependent hybrid and spin–orbit levels of a strained layer in the DFT code, 2 runs (20 atoms): 123 to 214 s each on 16 vCPUs (AMD EPYC, Intel Xeon).", "r²SCAN relaxation of the superlattice (120 atoms): 421 s on 16 vCPUs (Intel Xeon)."]}